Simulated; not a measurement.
{"step": "SiHBr* → SiH* + Br*", "face": "C54-TiSi₂(131)", "about": "Part of a network of reactions for the thermal atomic layer deposition of TiSi2 on itself. The slab was cut from the crystal at rev-vdW-DF2's lattice (a = 4.805, b = 8.267, c = 8.541 Å), and is 7.5 Å thick, with its lowest 50% of atoms held and Si and Ti outermost. In rev-vdW-DF2 its surface energy is 10% above that of the lowest face that was tried, (111), at chemical potentials midway between those of the film's equilibria with its two neighbouring solids. In rev-vdW-DF2's tests of this slab with Cl, CO and an adatom, a finer k-mesh than the energies' moved an energy of adsorption by up to 0.01 eV (0.8%), a wider cell (where the site was the same) by 0.008 eV (0.5%), and more held layers by 0.01 eV (0.7%), where the percentages are of those energies' mean size. By rev-vdW-DF2's static energies this ending would take up more Si even at the film's Si-poor limit, so a lone fragment here binds to a face that would probably be partly covered. The film is taken to be this form of the crystal, though it may grow in another, or be amorphous.", "method": "Plane-wave PAW DFT in our DFT code. rev-vdW-DF2 made the structures and vibrations, from starts that learned potentials proposed, and r²SCAN+rVV10, optB88-vdW and RPBE are single points on those structures. optB88-vdW is close kin to rev-vdW-DF2, so their agreement shows little, and RPBE has no dispersion, so it binds large fragments too weakly. A star marks what is adsorbed. Each fragment is alone in its cell on a clean face, where a film that grows is crowded and rough. Energies are electronic, with no zero-point energy unless they say so. The slab is Ti24Si48, with its lowest 36 atoms held, in a cell of 1.11 nm² by 22.5 Å, with a dipole correction. Its k-mesh is 2×2 shifted for structures and 3×3 shifted for energies, which are extrapolated from a Gaussian smearing of 0.2 eV. Each energy had a search for lower electronic states. rev-vdW-DF2's also tested for a magnet, and the other methods have spin only where it found one. Wavenumbers are with the slab held still, so by the reduced mass the stretch of a bond to one of its atoms is too low, by up to about half where that atom is much the lighter. Reactants and products are each at their lowest found, and apart, from runs that aren't among those timed here. Atoms count as bonded within 1.22 times the sum of their covalent radii plus 0.1 Å, and hollows of different stacking aren't told apart.", "search": "The learned potential PET-MAD began 18 scans and 40 guesses with the bonds half made, and refined the lowest, which it also tried at 24 other places. Another learned potential climbed from 32 copies of the lowest tops. DFT tried 3 of the lowest paths, and a lower one may exist. Moves between sites and conformers are taken to be faster than the step. One calculator jumped between all these structures, which is the likely cause of any warning on its trajectory's energy.", "known_errors": ["Against 15 barriers of small molecules on Ru, Rh, Ir and NiAl, derived from measurements (three are those of functionals that match molecular beams, one of them RPBE), the mean absolute error was 0.41 eV (46% of the mean size) in rev-vdW-DF2, 0.50 (55%) in r²SCAN+rVV10, 0.35 (39%) in optB88-vdW and 0.16 (18%) in RPBE. On average rev-vdW-DF2 put the 7 from the gas 0.56 eV (77%) too low, the 5 splittings on the surface 0.29 eV (31%) too low and the 3 recombinations 0.28 eV (22%) too high. In rev-vdW-DF2, 29 differences between them of over 0.2 eV (0.87 on average) were 58% off, and 86% had the right sign. So rev-vdW-DF2 missed our pass mark (0.2 eV and 25%, with differences under 50% off and 85% right in sign). RPBE met it. Trends between faces are barely tested. No measured case had a halogen, a precursor or a large ligand, or was on Mo or a silicide.", "A random 162 steps were searched again on PET-MAD alone, about three times as hard and from another seed. In rev-vdW-DF2 its top was over 0.1 eV lower (about 14% of a typical barrier) in 24, and that much higher in 11. Only 10 of the lower ones were converged saddles that lead to the products, and those were at most 0.5 eV lower.", "As a test of the program alone, VASP made r²SCAN+rVV10 single points on the same structures for 1099 steps of smaller fragments without spin. Its barriers differed from our DFT code's by a mean 0.004 eV (0.6% of their mean size), and by at most 0.03."], "outcome": "The top is a saddle that was converged on DFT's forces, with a negative curvature along its mode. DFT relaxations from its two sides gave the structures before and after it. Those could stop at 0.05 eV/Å, so either may be a shelf and no true minimum.", "top_above_the_reactants_eV": {"rev-vdW-DF2": 0.04, "r²SCAN+rVV10": 0.06, "optB88-vdW": 0.02, "RPBE": 0.03, "range": "0.04 eV, of values near zero (0.04 eV without RPBE)"}, "reaction_energy_eV": {"rev-vdW-DF2": -0.62, "r²SCAN+rVV10": -0.54, "optB88-vdW": -0.68, "RPBE": -0.62, "range": "0.14 eV, 23% of their mean size (0.14 eV without RPBE)", "signs": "agree"}, "rates": {"about": "By transition-state theory, at kT/h over the highest in free energy of the top and the two sides, with no tunnelling, diffusion or count of equivalent paths. Where two fragments meet, a constant is per site, and is to be multiplied by both coverages. The adsorbate's atoms vibrate harmonically on a rigid slab, with imaginary modes and those under 50 cm⁻¹ raised to that, which understates the entropy of what is loosely bound.", "°C": [200, 300, 400], "forward": {"rev-vdW-DF2_zero_point_change_to_the_top_eV": -0.02, "rev-vdW-DF2_prefactor_over_the_top_at_300_°C_per_s": "2.7e+12", "log10_rate_constant_per_s": {"rev-vdW-DF2": [12.2, 12.3, 12.3], "r²SCAN+rVV10": [11.9, 12.1, 12.1], "optB88-vdW": [12.4, 12.4, 12.5], "RPBE": [12.3, 12.4, 12.4], "range": [0.5, 0.3, 0.4], "range_without_RPBE": [0.5, 0.3, 0.4]}}, "backward": {"rev-vdW-DF2_zero_point_change_to_the_top_eV": 0.0, "rev-vdW-DF2_prefactor_over_the_top_at_300_°C_per_s": "1.6e+12", "log10_rate_constant_per_s": {"rev-vdW-DF2": [5.2, 6.4, 7.3], "r²SCAN+rVV10": [5.8, 6.9, 7.7], "optB88-vdW": [4.7, 6.0, 7.0], "RPBE": [5.2, 6.4, 7.3], "range": [1.1, 0.9, 0.7], "range_without_RPBE": [1.1, 0.9, 0.7]}}}, "in_rev-vdW-DF2": {"apart": {"SiHBr*": "Si to 3 Si and 2 Ti; H to 1 Ti; Br to 1 Ti", "Br*": "Br to 1 Ti", "SiH*": "Si to 3 Si and 2 Ti; H to 1 Ti"}, "along_the_path": {"before": {"eV_against_the_top_on_the_structures_mesh": -0.04, "parting_Si1–Br3_Å": 2.42, "bonded": "Si to 3 Si and 2 Ti; H to 1 Ti; Br to 1 Ti"}, "top": {"eV_against_the_top_on_the_structures_mesh": 0.0, "parting_Si1–Br3_Å": 2.68, "bonded": "Si to 3 Si and 2 Ti; Br to 1 Ti"}, "after": {"eV_against_the_top_on_the_structures_mesh": -0.4, "parting_Si1–Br3_Å": 3.49, "bonded": "Si to 3 Si and 2 Ti; Br to 1 Ti"}}, "at_the_top": {"bonds_to_the_slab_Å": {"Si1–Si(s)": [2.34, 2.35, 2.58], "Si1–Ti(s)": [2.71, 2.77], "Br3–Ti(s)": [2.57]}, "own_bonds_Å": {"Si1–H2": 1.56, "Si1–Br3": 2.68}, "bader_charge_e": -0.62, "bader_charges_e": {"Si1": 0.54, "H2": -0.62, "Br3": -0.54}, "work_function_eV": {"clean": 4.38, "with_it": 4.67}, "d_band_centre_of_the_bonded_atoms_when_clean_eV": 0.95, "largest_move_of_a_slab_atom_Å": 0.2, "wavenumbers_cm-1": "59i 45 146 224 274 295 379 641 1785", "structure_Å": "Si1 0.00 0.00 1.02; H2 1.20 0.18 1.99; Br3 -1.02 -1.91 2.59; Si(s) 0.97 -1.23 -0.74; Si(s) -2.00 0.06 -0.60; Si(s) -0.22 2.07 -0.05; Ti(s) 2.37 0.81 0.00; Ti(s) -1.22 -2.29 0.06"}}, "run_times": ["a search for a fragment's poses with the learned potential PET-MAD (75 atoms): 266 s on 16 vCPUs (Intel Xeon).", "a search for a step's saddles with the learned potential PET-MAD (75 atoms): 929 s on 16 vCPUs (Intel Xeon).", "rev-vdW-DF2 search for a saddle and its ends in our DFT code, with the learned potential PET-MAD choosing the steps, 2 runs (75 atoms): 323 to 628 s each on 16 vCPUs (AMD EPYC, Intel Xeon).", "rev-vdW-DF2 relaxation of a slab in our DFT code (72 atoms): 31 s on 16 vCPUs (AMD EPYC).", "rev-vdW-DF2 single point on a slab in our DFT code, with a search for lower electronic states, 3 runs (72 to 75 atoms): 17 to 257 s each on 16 vCPUs (AMD EPYC, Intel Xeon).", "r²SCAN+rVV10 single point on a slab in our DFT code, with a search for lower electronic states, 2 runs (72 to 75 atoms): 97 to 163 s each on 16 vCPUs (AMD EPYC, Intel Xeon).", "optB88-vdW single point on a slab in our DFT code, with a search for lower electronic states, 2 runs (72 to 75 atoms): 25 to 41 s each on 16 vCPUs (AMD EPYC).", "RPBE single point on a slab in our DFT code, with a search for lower electronic states, 2 runs (72 to 75 atoms): 24 to 38 s each on 16 vCPUs (AMD EPYC, Intel Xeon).", "searches for saddles and their ends with a learned potential, and not DFT (75 atoms): 30 s on one shared H100.", "rev-vdW-DF2 force constants of an adsorbate by finite differences in our DFT code (75 atoms): 284 s on 16 vCPUs (Intel Xeon)."]}